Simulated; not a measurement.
{"formula": "Ca3Ru4Si4", "space_group": "I-43m", "property": "Mössbauer parameters", "of": {"nucleus": "99Ru"}, "method": {"name": "r²SCAN", "program": "dft", "known_error": "In our tests its isomer shifts missed 11 measured ones by 0.06 mm/s on average, of a range of 1.9."}, "notes": ["The parameters are for atoms at rest. Velocities are for the γ ray of 89.4 keV. The coupling is eQVzz, for the excited level's tabulated quadrupole moment Q of +231 mb (Stone, IAEA, INDC(NDS)-0833, 2021).", "The isomer shift is against Ru metal, from the density at the nucleus by a straight line that is fitted to the measured shifts of 11 sites. Four of those are complex ions, which we calculated in salts of our own choice. We haven't compared this nucleus's calculated couplings with measured ones."], "values": {"sites": {"Ru": {"isomer_shift_mm_per_s": -0.26, "quadrupole_coupling_mm_per_s": -0.41, "Vzz_1e21_V_per_m2": -5.34, "asymmetry": 0, "Vzz_axis": "along ⟨111⟩ (towards a neighbouring Si)"}}}, "structure": {"cell": {"a": 7.407}, "sites": [["Ca", "6b", 0, 0.5, 0.5], ["Ru", "8c", 0.1371, 0.1371, 0.1371], ["Si", "8c", 0.3194, 0.3194, 0.3194]], "relaxed_in": "r²SCAN", "starting_structure": "a calculated one from the Alexandria database"}, "ground_state": {"method": "r²SCAN", "program": "dft", "energy_above_hull_meV_per_atom": 39, "magnetic_order": "none"}, "notes_on_the_results": {"notes": ["By Löwdin's projections, Ru's d orbitals hold 7.60 electrons, and dxy + dx²−y² − (dxz + dyz)/2 − dz² is +0.08, with z along the axis of Vzz. These counts move charge from anions to cations, so they compare only between sites with like neighbours, and to about 0.03 electron. A positive imbalance makes Vzz more positive, but uneven p orbitals, which aren't counted, often outweigh it."]}, "run_times": {"this_property": ["r²SCAN single point with electric field gradients, 2 runs (11 atoms): 14 s (8×8×8 k-mesh) and 17 s (10×10×10 k-mesh) on 4 vCPUs (AMD EPYC).", "r²SCAN single point (11 atoms, 8×8×8 k-mesh): 17 s on 4 vCPUs (AMD EPYC).", "Together these used 3.2 vCPU-minutes."]}}